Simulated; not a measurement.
{"formula": "LaAu12", "space_group": "I4/mmm", "property": "relaxed structure and formation energy", "method": {"name": "r²SCAN", "program": "dft", "known_error": "On alloys and other crystals with few anions or none in our tests, it missed measured formation enthalpies by 0.05 eV per atom and volumes by 1.5% on average. Its competing phases and elements may have used any of our builds. Put on one zero, their energies agreed within 0.13 meV per atom in nine of ten, but about one magnetic run in fifty ended in another state."}, "notes": ["A learned potential took the relaxation's first steps, and DFT finished it. No distortion of lower symmetry was looked for, except any that an order of spins or orbitals brings, so the crystal may be unstable against one.", "The values with spin–orbit coupling rest on a further run, with no atom moved. All the others leave it out.", "The hull is built from a list of measured and predicted phases of these elements, in the same method. Most of those were relaxed by a learned potential and then loosely by DFT, which in a few left the potential's cell as it was.", "In our tests the cohesive energies of 22 transition metals missed by 0.4 eV per atom on average, and a compound carries its elements' errors in proportion.", "The states at the Fermi level are averaged over about 0.1 eV.", "A label such as Au1 counts that element's sites, in the structure's order.", "The formation energy is relative to double hcp La and fcc Au.", "Our list of phases has no other structure of this formula, so none was compared."], "values": {"formation_energy_eV_per_atom": -0.239, "energy_above_hull_meV_per_atom": 21, "cohesive_energy_eV_per_atom": 3.7, "band_gap_eV": 0.0, "states_at_fermi_level_per_eV_per_atom": 0.28, "unenhanced_sommerfeld_coefficient_mJ_per_K2_per_mol_of_atoms": 0.67, "density_g_per_cm3": 16.52, "volume_Å3_per_atom": 19.35, "magnetic_order": "none", "formation_energy_with_spin_orbit_eV_per_atom": -0.241, "band_gap_with_spin_orbit_eV": 0.0, "states_at_fermi_level_with_spin_orbit_per_eV_per_atom": 0.31, "dimensions_of_bonding": 3, "is_polar": false, "nearest_neighbours_Å": {"Au–Au": 2.77, "La–Au": 3.27}, "neighbours": {"La": "20 Au (4 at 3.27, 8 at 3.48 and 8 at 3.62 Å)", "Au1": "10 Au (4 at 2.77, 2 at 2.82 and 4 at 2.90 Å) and 2 La at 3.62 Å [icosahedron]", "Au2": "13 Au (9 at 2.90 to 3.08 and 4 at 3.49 Å) and 1 La at 3.27 Å", "Au3": "10 Au at 2.77 to 3.08 Å and 2 La at 3.48 Å [distorted icosahedron]"}, "lowest_mixture_of_other_formulas": [{"formula": "LaAu6", "space_group": "C2/c", "share_of_atoms": 0.538, "formation_energy_eV_per_atom": -0.484, "structure_is_by_analogy": true}, {"formula": "Au", "share_of_atoms": 0.462}], "energy_above_that_mixture_meV_per_atom": 21}, "structure": {"cell": {"a": 9.439, "c": 5.647}, "sites": [["La", "2a", 0, 0, 0], ["Au", "8f", 0.25, 0.25, 0.25], ["Au", "8i", 0.3466, 0, 0], ["Au", "8j", 0.2846, 0.5, 0]], "relaxed_in": "r²SCAN", "before_relaxation": {"source": "a calculated one from the Alexandria database", "space_group": "I4/mmm", "cell": {"a": 9.489, "c": 5.759}, "sites": [["La", "2a", 0, 0, 0], ["Au", "8f", 0.25, 0.25, 0.25], ["Au", "8i", 0.3456, 0, 0], ["Au", "8j", 0.2841, 0.5, 0]]}}, "notes_on_the_results": {"notes": ["The relaxed crystal is itself among the listed phases, one from Alexandria.", "No lower state came from starting with parallel spins."]}, "run_times": {"relaxation_and_ground_state": ["The learned potential PET-MAD, first guess at the structure, which DFT may not use (13 atoms): 12 s on 4 vCPUs (AMD EPYC).", "r²SCAN single point, 5 runs (13 atoms): from 7 s (160 k-points, light settings) to 41 s (160 k-points, spin-polarised, light settings) on 4 vCPUs, summing to 97 s.", "r²SCAN relaxation, 2 runs (13 atoms, 5 steps): 17 s (160 k-points) and 48 s (360 k-points) on 4 vCPUs (Intel Xeon 6975P-C).", "r²SCAN single point with band energies (13 atoms, 180 k-points, bands at 94 k-points): 26 s on 4 vCPUs (AMD EPYC 9R45).", "r²SCAN single point with density of states (13 atoms, 81 k-points, 648-point k-mesh for the density of states): 25 s on 4 vCPUs (Intel Xeon 6975P-C).", "r²SCAN+SOC single point with density of states (13 atoms, 81 k-points, 648-point k-mesh for the density of states): 82 s on 16 vCPUs (Intel Xeon).", "Together these used 37 vCPU-minutes."]}}